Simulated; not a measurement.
{"kind": "a ferroelectric domain wall's energy and its barrier to moving", "material": "Hf₀.₅Zr₀.₅O₂ (ordered, in planes that alternate along c)", "phase": "the polar orthorhombic phase (Pca2₁), with its long axis a, its polar and spacer layers of oxygen stacked along b, and its polar axis c. Its non-polar parent is taken as the cubic fluorite", "condition": "a bulk crystal strained across its polar axis, by +1% in both directions, with c relaxed, as in a film", "wall": "180° wall on (010), with the tetragonal pattern kept and the polar layers shifted by half a cell", "domains": "B is A under the operation (a,−b,−c) about a cation's site of the cubic fluorite. The tetragonal pattern is the oxygen columns' alternating shift along a.", "route": "As the wall moves, each oxygen stays within its own tetrahedron of cations.", "method": "Plane-wave PAW DFT at 0 K, with no applied field and no zero-point energy, in our DFT code, whose builds are named with the runs below. The main method is r²SCAN+rVV10, on whose forces the structures were relaxed. The periodic cell has 132 sites and two walls, and is 56 Å long. Its first two vectors are the single domain's, and its third was free, under that domain's own stress, so that the energies are enthalpies. The two domains were joined at a plane and relaxed, from 1 start. The learned potential PET-MAD then relaxed 15 shaken or shifted copies of one wall, and DFT tried 1 of the other forms that it found. The step is a climbing elastic band of 7 images, on which one wall moves by 5.09 Å to its next like place, everywhere at once. PET-MAD relaxed 6 starting paths, and DFT 2 of them, with steps that the potential proposed. For those starts and steps, a rough term for long-range electric fields was added to the potential. All that was done again in r²SCAN and PBEsol, each from its own relaxed crystal. The values in LDA and HSE06 are single points on the main method's structures, stretched to each one's own lattice, which tend to agree better than separate relaxations would. Our DFT code's energies are on a 4×4×1 k-mesh through Γ, where the relaxations had it shifted, at a cutoff of 540 eV (510 in HSE06). Its search for lower electronic states was on for each of those points, which were closed shells, without spin. A real wall moves far more easily, by small nuclei and with the help of heat.", "numerical_checks": "In a few early wurtzites and PbTiO₃, VASP's wall energies and barriers on the same structures lay within 3% of these. In 19 walls a search three times as wide changed no energy by over 0.1%, and lowered no barrier by over 3.4 mJ/m² (7%). In short cells of 17 wurtzites and PbTiO₃ the RPA's wall energies lay 3 to 14% over r²SCAN's, and its barriers within 9%. In AgI, CuI and CuBr its energies were 25 to 290% higher, and its barriers up to 41%. In nine fluorites its energies lay within 3%, but for the Pbca wall's, which were about 10 mJ/m² (35 to 71%) lower, and its barriers were up to 54% higher. In longer cells GaN's values moved by under 1%, and the energy and barrier of PbTiO₃'s 90° wall by 1.5 and 11%.", "series": ["The 180° wall on (010), with the tetragonal pattern kept and the polar layers shifted by half a cell, moving so that each oxygen stays within its own tetrahedron of cations, in bulk Hf₀.₅Zr₀.₅O₂ (ordered, in planes that alternate along c) that is strained across its polar axis, changing the biaxial strain"], "lab_check": "No measured wall energy, barrier or binding energy was found for HfO₂ or ZrO₂, so these values are unchecked. Of the first twelve 180° walls calculated in Hf₀.₅Zr₀.₅O₂, the main method's lowest is the one that is locally Pbca, which is the one that has been imaged (PMC8814215). That is a weak test, since earlier calculations agree. A preprint's line scans find more La at two of HfO₂'s walls than in the domains (arXiv:2603.15041), and our mark, set beforehand, was that La paired with a vacancy binds by over 0.05 eV at more than half of the walls. It does so at four of the six that were calculated, one of them by only 0.07 eV, and the other two give no binding, since the vacancy hops. That too is weak, as it tests only a sign, and our rule for telling a hop was settled after those runs.", "wall_energy_mJ_per_m2": {"r²SCAN+rVV10": 309.1, "r²SCAN": 280.8, "PBEsol": 293.7, "LDA": 329.3, "HSE06": 269.6}, "barrier_to_one_step_mJ_per_m2": {"r²SCAN+rVV10": 55.4, "r²SCAN": 28.9, "PBEsol": 53.5, "LDA": 95.2, "HSE06": 11.6}, "agreement": "The methods agree on the sign of the wall's energy, and span 18% of the largest value. The methods agree on the sign of the barrier, and span 88% of the largest value.", "frame": "The wall lies in the xy plane, with the domain A above it and B below, and a step moves it upwards, so that B grows. From the non-polar parent, A's cations are shifted against its anions towards +x, and B's towards −x, and at a 90° wall both towards +z as well. A row is a line of atoms along x.", "in_r²SCAN+rVV10": {"single_domain": {"lattice_Å": {"a": 5.303, "b": 5.089, "c": 5.032}, "tensile_stress_GPa": {"a": 4.4, "b": 4.6, "c": 0.0}, "change_of_polarisation_as_the_wall_passes_by_Berry_phases_µC_per_cm2": 100.6}, "expansion_across_the_wall_pm": 8, "offset_of_A's_cation_lattice_from_B's_along_x_and_y_pm": [-6, 0], "rows_across_the_wall": {"columns": "element, height above the wall (Å), shift along x (Å) from the middle of its four cations in the cubic parent", "rows": ["O -8.9 0.541", "O -8.9 0.546", "O -6.4 0.005", "O -6.4 0.006", "O -3.8 0.449", "O -3.8 0.486", "O -1.3 0.025", "O -1.3 -0.055", "O 1.3 -0.023", "O 1.3 0.054", "O 3.8 -0.448", "O 3.8 -0.486", "O 6.4 -0.004", "O 6.4 -0.006", "O 8.9 -0.542", "O 8.9 -0.547"]}, "bonds_and_charges": {"about": "An ion's neighbours are the counter-ions within 1.27 times the mean of its three shortest bonds.", "in_a_domain": {"Hf": {"ions_by_number_of_neighbours": {"7": 2}, "shortest_mean_longest_bond_Å": [2.042, 2.154, 2.265], "least_and_most_Bader_charge": [2.73, 2.73]}, "Zr": {"ions_by_number_of_neighbours": {"7": 2}, "shortest_mean_longest_bond_Å": [2.04, 2.169, 2.275], "least_and_most_Bader_charge": [2.69, 2.69]}, "O": {"least_and_most_Bader_charge": [-1.36, -1.34]}}, "within_2.9_Å_of_the_wall": {"Hf": {"ions_by_number_of_neighbours": {"7": 2, "8": 1}, "shortest_mean_longest_bond_Å": [2.036, 2.191, 2.422], "least_and_most_Bader_charge": [2.73, 2.74]}, "Zr": {"ions_by_number_of_neighbours": {"7": 2, "8": 1}, "shortest_mean_longest_bond_Å": [2.036, 2.205, 2.438], "least_and_most_Bader_charge": [2.69, 2.7]}, "O": {"least_and_most_Bader_charge": [-1.37, -1.35]}}, "the_same_at_the_top_of_the_step": {"Hf": {"ions_by_number_of_neighbours": {"6": 1, "7": 2}, "shortest_mean_longest_bond_Å": [2.021, 2.139, 2.319], "least_and_most_Bader_charge": [2.73, 2.74]}, "Zr": {"ions_by_number_of_neighbours": {"6": 1, "7": 2}, "shortest_mean_longest_bond_Å": [2.013, 2.156, 2.338], "least_and_most_Bader_charge": [2.7, 2.7]}, "O": {"least_and_most_Bader_charge": [-1.37, -1.33]}}}, "step": {"wall's_area_in_the_cell_Å2": 26.7, "images'_energies_meV": [0, 20, 58, 91, 92, 92, 61, 20, 0], "share_of_the_step's_dipole_by_formal_charges": [0.0, 0.1, 0.22, 0.4, 0.47, 0.58, 0.77, 0.9, 1.0], "furthest_move": "O, by 0.74 Å", "order": "The cell's 4 moving rows go partly out of step.", "field_that_would_tilt_every_image_below_the_start_to_first_order_MV_per_cm": 3.1}}, "in_r²SCAN": {"lattice_Å": {"a": 5.318, "b": 5.101, "c": 5.049}, "tensile_stress_GPa": {"a": 4.2, "b": 4.5, "c": 0.0}, "change_of_polarisation_as_the_wall_passes_by_Berry_phases_µC_per_cm2": 95.7}, "in_PBEsol": {"lattice_Å": {"a": 5.295, "b": 5.084, "c": 5.024}, "tensile_stress_GPa": {"a": 4.3, "b": 4.4, "c": 0.0}, "change_of_polarisation_as_the_wall_passes_by_Berry_phases_µC_per_cm2": 101.8}, "band_edges": {"about": "On the k-mesh, with the potentials lined up in the middles of the domains.", "r²SCAN+rVV10": {"gap_of_a_single_domain_eV": 4.495, "gap_of_the_cell_with_walls_eV": 4.456, "shifts_of_its_valence_and_conduction_edges_eV": [0.04, 0.0]}, "HSE06": {"gap_of_a_single_domain_eV": 5.604, "gap_of_the_cell_with_walls_eV": 5.562, "shifts_of_its_valence_and_conduction_edges_eV": [0.04, 0.0]}}, "structure_in_r²SCAN+rVV10": {"about": "The atoms within 5.5 Å of the plane where the domains were joined, in Å.", "cell": [[5.032, 0.0, 0.0], [0.0, 5.303, 0.0], [0.0, -0.003, 56.144]], "atoms": ["Hf 0.025 0.151 -5.197", "Zr 2.544 2.500 -5.188", "O 1.756 0.731 -4.150", "O 4.276 1.856 -4.108", "O 1.791 3.370 -3.530", "O 4.316 4.526 -3.556", "Hf 0.071 2.785 -2.496", "Zr 2.596 -0.127 -2.505", "O 1.317 1.552 -1.332", "O 3.844 1.095 -1.309", "O 1.236 4.252 -1.230", "O 3.766 3.705 -1.224", "Hf 0.004 0.048 0.007", "Zr 2.520 2.590 0.007", "O 1.198 1.094 1.322", "O 3.725 1.552 1.345", "O 1.274 3.704 1.238", "O 3.803 4.251 1.244", "Hf -0.063 2.785 2.510", "Zr 2.444 -0.128 2.519", "O 0.765 1.855 4.122", "O 3.285 0.730 4.164", "O 0.724 4.525 3.571", "O 3.250 3.369 3.544", "Hf -0.017 0.150 5.212", "Zr 2.496 2.499 5.203"]}, "run_times": ["r²SCAN+rVV10 relaxation of the unit cell in our DFT code, with starts or steps proposed by the learned potential PET-MAD, and its Berry phases, 2 runs (12 atoms): 55 to 118 s each on 8 vCPUs (AMD EPYC).", "r²SCAN+rVV10 relaxations and elastic bands of a clean wall in our DFT code, with starts or steps proposed by the learned potential PET-MAD and a rough term for long-range fields (132 atoms): 4,120 s on 16 vCPUs (AMD EPYC).", "r²SCAN+rVV10 single points in our DFT code, with a search for lower electronic states (132 atoms): 1,035 s on 16 vCPUs (AMD EPYC).", "LDA relaxation of the unit cell in our DFT code, with starts or steps proposed by the learned potential PET-MAD, and its Berry phases, 2 runs (12 atoms): 55 to 94 s each on 8 vCPUs (AMD EPYC).", "LDA single points in our DFT code, with a search for lower electronic states (132 atoms): 289 s on 16 vCPUs (AMD EPYC).", "HSE06 relaxation of the unit cell in our DFT code, with starts or steps proposed by the learned potential PET-MAD, 2 runs (12 atoms): 60 to 105 s each on 8 vCPUs (AMD EPYC).", "HSE06 single points in our DFT code, with a search for lower electronic states (132 atoms): 141 s on one H200.", "r²SCAN relaxation of the unit cell in our DFT code, with starts or steps proposed by the learned potential PET-MAD, and its Berry phases, 2 runs (12 atoms): 61 to 97 s each on 8 vCPUs (AMD EPYC).", "r²SCAN relaxations and elastic bands of a clean wall in our DFT code, with starts or steps proposed by the learned potential PET-MAD and a rough term for long-range fields (132 atoms): 5,956 s on 16 vCPUs (AMD EPYC).", "r²SCAN single points in our DFT code, with a search for lower electronic states (132 atoms): 1,267 s on 16 vCPUs (AMD EPYC).", "PBEsol relaxation of the unit cell in our DFT code, with starts or steps proposed by the learned potential PET-MAD, and its Berry phases, 2 runs (12 atoms): 62 to 91 s each on 8 vCPUs (AMD EPYC).", "PBEsol relaxations and elastic bands of a clean wall in our DFT code, with starts or steps proposed by the learned potential PET-MAD and a rough term for long-range fields (132 atoms): 3,503 s on 16 vCPUs (AMD EPYC).", "PBEsol single points in our DFT code, with a search for lower electronic states (132 atoms): 226 s on 16 vCPUs (AMD EPYC)."]}